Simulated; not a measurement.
{"formula": "MoBe2", "space_group": "P6_3/mmc", "property": "orbital make-up of the electronic states", "method": {"name": "r²SCAN, with Löwdin's projections of the states", "program": "our DFT code", "known_error": "In our tests on 61 crystals, our DFT code and VASP agreed within 0.05 eV on a centre and 1 point on a share nine times in ten, but another choice of orbitals often changes a share by 10 to 60% of itself, and typically moves a centre by 0.1 eV, or by 0.3 for an early metal's d and 0.7 for a metal's p."}, "notes": ["Our DFT code projects the states on free atoms' orbitals, made orthogonal by Löwdin's method, and our own script averages over energy, so counts and shares are approximate.", "A shell's centre is the mean energy of the middle 80% of its filled states, over all its element's atoms, and its marks are the means around their 10% and 90% points. Its count includes its share of the bonds, so a formally empty shell has one too.", "Energies are from the Fermi level, and states are counted down to −17 eV. A shell may have gaps between its marks, so its centre is a mean and needn't be a level. Weight in a distant band can pull a mark far out, and the centre too.", "Densities of states are of both spins, and are converged to about 5%, except beside narrow peaks and in dips. Those at the Fermi level are averaged over about 0.1 eV, so beside a steep edge they take in its tail."], "caution": "Some of these results are doubtful; see the notes after them.", "values": {"filled_shells": {"Mo 4d": {"electrons_per_atom": 5.1, "centre_eV": -2.37, "lower_mark_eV": -4.9, "upper_mark_eV": -0.8}}, "states_at_the_fermi_level_per_eV_per_atom": 0.31, "mean_states_per_eV_per_atom_in_ranges_from_the_fermi_level": {"−1.5 to 0 eV": 0.51, "−0.3 to 0 eV": 0.34, "0 to 0.3 eV": 0.2, "0 to 1.5 eV": 0.27}, "shares_at_the_fermi_level_percent": {"Mo 4d": 56, "the rest": 44}, "states_at_the_fermi_level_per_eV_per_atom_of_its_element": {"Mo 4d": 0.53}}, "structure": {"cell": {"a": 4.437, "c": 7.291}, "sites": [["Mo", "4f", "1/3", "2/3", 0.0623], ["Be", "2a", 0, 0, 0], ["Be", "6h", 0.8303, 0.6606, 0.25]], "relaxed_in": "r²SCAN", "starting_structure": "a calculated one from the Materials Project"}, "ground_state": {"method": "r²SCAN", "program": "our DFT code", "energy_above_hull_meV_per_atom": 0, "magnetic_order": "none"}, "notes_on_the_results": {"notes": ["Within 1.5 eV of the Fermi level the density of states, per eV and atom and averaged over about 0.1 eV, is highest (1.08) at −1.45 eV. Within 1.5 eV of the Fermi level it is lowest (0.17) at +0.20 eV.", "The rest of the states lies in shells that aren't named, such as most elements' outer s, or in no orbital, as between the atoms. At the Fermi level it is so large that the named shells are a poor description. Most metals' empty p shells aren't projected on, so their neighbours' counts and shares take in part of that weight."]}, "run_times": {"this_property": ["Our DFT code, r²SCAN single point with density of states (12 atoms, 405 k-points, 2,601-point k-mesh for the density of states): 8 s on 16 vCPUs (AMD EPYC)."]}}